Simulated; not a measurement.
{"formula": "CsKCuBr4", "space_group": "P2_1/m", "property": "Bader charges", "method": {"name": "r²SCAN+U+rVV10 (U = 3 eV on Cu), with Bader's analysis of the density", "program": "our DFT code", "known_error": "In our tests on over 100 crystals, our DFT code's and VASP's mean charges of an element differed by 0.01 e in the median, and by about 0.3 e at most, in perchlorates, where our DFT code's match a calculation with all the electrons."}, "notes": ["A Bader charge is not an oxidation state: in a salt it's usually smaller, and in an alloy it also counts how the atoms share the space.", "Our own script averages the atoms' charges, and gives any maximum of the density on a bond between two like atoms of a non-metal or metalloid to those atoms.", "The remaining notes are on the crystal's structure and ground state.", "In our tests on five chlorides and bromides, the gap in r²SCAN with a U was up to 1.5 eV too narrow.", "r²SCAN+U+rVV10 can choose the wrong magnetic order, or give one to a crystal that really has none."], "values": {"mean_charges_e": {"Cs": 0.86, "K": 0.85, "Cu": 0.75, "Br": -0.62}, "mean_basin_volumes_Å3": {"Cs": 38.8, "K": 21.7, "Cu": 13.7, "Br": 39.4}}, "structure": {"cell": {"a": 6.325, "b": 7.678, "c": 9.717, "beta": 100.84}, "sites": [["Cs", "2e", 0.2327, 0.25, 0.4136], ["K", "2e", 0.6627, 0.25, 0.9557], ["Cu", "2e", 0.1215, 0.25, 0.7932], ["Br", "2e", 0.1856, 0.25, 0.0424], ["Br", "2e", 0.7897, 0.25, 0.633], ["Br", "4f", 0.2817, 0.5179, 0.7465]], "relaxed_in": "r²SCAN+U+rVV10 (U = 3 eV on Cu)", "starting_structure": "a calculated one from the Alexandria database"}, "ground_state": {"method": "r²SCAN+U+rVV10", "program": "our DFT code", "energy_above_hull_meV_per_atom": 23, "magnetic_order": "antiferromagnetic"}, "run_times": {"this_property": ["Our DFT code, r²SCAN+U+rVV10 single point with Bader charges (28 atoms, 48 k-points, spin-polarised): 2.8 min on 16 vCPUs (Intel Xeon)."]}}